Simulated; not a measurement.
{"formula": "HgIn4As4Se", "space_group": "R3m", "property": "point defect", "of": {"defect": "Hg vacancy"}, "method": {"name": "HSE06 supercell at one k-point, with the atoms held where r²SCAN+rVV10 left them after a search in PBEsol, and corrected for its size", "program": "VASP 6.6.1, with our DFT code for the band gap and the permittivities, and pydefect 0.10.1 for the correction", "known_error": "This sort of defect wasn't checked systematically, but donors' levels deeper than 0.1 eV were 0.3 eV from measured ones on average, and anion vacancies' 0.5 eV; those tests had no host whose gap r²SCAN closes."}, "caution": "Some of these results are doubtful; see the notes after them.", "structure": {"cell": {"a": 4.304, "c": 52.931}, "sites": [["Hg", "3a", 0, 0, 0], ["In", "3a", 0, 0, 0.1972], ["In", "3a", 0, 0, 0.3978], ["In", "3a", 0, 0, 0.5965], ["In", "3a", 0, 0, 0.7975], ["As", "3a", 0, 0, 0.0483], ["As", "3a", 0, 0, 0.2471], ["As", "3a", 0, 0, 0.4477], ["As", "3a", 0, 0, 0.8474], ["Se", "3a", 0, 0, 0.6458]], "relaxed_in": "r²SCAN+rVV10", "starting_structure": "a calculated one, made by putting other elements into a structure from the Materials Project or the Crystallography Open Database and relaxing it with the learned potential PET-OMat"}, "values": {"host_band_gap_eV": 0.3}, "ground_state": {"method": "r²SCAN+rVV10", "program": "our DFT code", "energy_above_hull_meV_per_atom": 10, "magnetic_order": "none"}, "notes_on_the_results": {"notes": ["Charges from +2 to −2 were calculated, in a supercell of 70 atoms whose images lie 11.4 Å apart. There, at one mean-value k-point, away from Γ, VASP relaxed 21 defect structures with PBEsol, and then, with r²SCAN+rVV10, the best at each charge that the defect held. A relaxation stops, often at its first step in the second functional, once it is predicted to gain under 4 meV more in the first or 8 meV in the second, and that gain is counted. One that runs out of steps may have up to 50 meV left. The size correction (after Kumagai and Oba) uses a static permittivity of 14.5 to 15.3 by axis, from our DFT code's perturbation theory with r²SCAN. That functional gives this crystal next to no gap, so the permittivity is a rough one, from a coarse k-mesh that avoids the points of high symmetry.", "VASP then ran HSE06 on four of the defect's structures and on the perfect cell, with the atoms held. Those are the states that were stable in r²SCAN or might become so, and the hybrid hasn't tested any other charge. The valence-band top is the perfect cell's highest level, moved by r²SCAN's step from its k-point to the true top, and the gap of 0.3 eV is HSE06's by our DFT code. Spin–orbit coupling is left out, and may narrow that gap by up to a few tenths of an eV.", "A carrier is widely spread in the hybrid. In so small a cell its exchange with itself and the size correction then make its level too deep, so that isn't settled. In our tests such acceptors came out 0.15 to 0.35 eV deeper than measured.", "As the Fermi level rises through the gap, the defect's charge seems to go from +2 to −1, then −2. (+2/−1) isn't settled: at a charge of 0, a further hole may well be held like the one before it, but this method can't show by how much. The charge of +2 may not be stable at all, since the state at a charge of 0 may lie lower. (−1/−2) isn't settled, and came out 0.22 eV above the valence-band top and 0.09 eV below the conduction-band bottom.", "Counting from the valence-band top, the study from r²SCAN+rVV10's energies, in the same gap, has (0/−1) shallow, about 0.031 eV from the valence-band top by a hydrogen-like model; (−1/−2) shallow, about 0.12 eV from the valence-band top by a hydrogen-like model.", "At a charge of −2, its nearest As (at first 2.56 Å away) moves about 0.45 Å inwards, and its 3 nearest Se (at first 2.72 Å away) move about 0.3 Å inwards. At a charge of −1, with one unpaired electron and 53% of the atoms' spin on seven As, its nearest As (at first 2.56 Å away) moves about 0.45 Å inwards, and its 3 nearest Se (at first 2.72 Å away) move about 0.3 Å inwards. At a charge of +2, one As atom nearby moves 2.7 Å, into the empty site, and then has 3 Se at 2.43 to 2.46 Å.", "At a charge of −1 a carrier has a wide orbital, which in so small a cell gains up to 0.07 eV too much by exchange with itself, so it may be bound that much less.", "At a charge of 0 or above, the vacancy's holes can bond the anions around it in many ways. So further starting structures brought those anions together, or moved one towards the empty site. The most promising new structures, if any, were also relaxed in r²SCAN+rVV10, and count where it finds them clearly lower. A still lower one isn't ruled out. That near the conduction-band bottom, and at so high a charge, (−1/−2) may not lie in the gap at all, given the error of the correction for the cell's size.", "These further numbers aren't settled. By HSE06's own states, at +2, 0, −1 and −2, (0/−1) lies 0.00 eV inside the valence band, and (+2/−1) lies 0.12 eV above the valence-band top. The energy of so spread a hole depends on the cell. At its one k-point, the perfect crystal's highest filled level lies 0.18 eV below the valence-band top, and the hole gains up to 0.07 eV by exchange with itself.", "At a charge of +2 it has in effect become As on Hg's site beside a vacancy of As. No barrier to that change was calculated, so a plain vacancy may persist, with other levels. Only the nearest neighbours are listed, so longer bonds may be left out.", "In r²SCAN+rVV10 the crystal's bands meet or nearly do, so its step to the valence-band top is rough.", "The remaining notes are on the crystal's structure and ground state.", "The ground state's bands, in r²SCAN+rVV10, touch or overlap only slightly, and that functional can close a real gap."]}, "run_times": {"this_property": ["Our DFT code, r²SCAN single point, 2 runs (10 atoms): 14 s (49 k-points) and 35 s (361 k-points) on 4 vCPUs (AMD EPYC).", "Our DFT code, r²SCAN single point with band energies, 2 runs (10 atoms, 196 k-points): 16 s (bands at 88 k-points) and 42 s (bands at 280 k-points) on 16 vCPUs (AMD EPYC).", "Our DFT code, r²SCAN single point with band energies (10 atoms, 196 k-points, bands at 3 k-points): 23 s on 4 vCPUs (AMD EPYC).", "Our DFT code, HSE06 single point (10 atoms, 64 k-points): 71 s on 16 vCPUs (AMD EPYC).", "Our DFT code, HSE06 single point with band energies, 2 runs (10 atoms, 64 k-points, bands at 3 k-points): 86 s to 1.9 min each on 16 vCPUs (AMD EPYC).", "Our DFT code, r²SCAN single point with band energies (10 atoms, 100 k-points, bands at 4 k-points): 10 s on 4 vCPUs (AMD EPYC).", "Our DFT code, r²SCAN DFPT permittivity and Born charges with their ground state (10 atoms, 25 k-points): 10 min on 4 vCPUs (Intel Xeon Platinum 8488C).", "Our DFT code, r²SCAN DFPT Γ-point phonons with their ground state (10 atoms, 25 k-points): 34 min on 4 vCPUs (AMD EPYC).", "pydefect, finite-size charge corrections, 22 runs: 2 to 3 s each on 4 vCPUs, summing to 58 s.", "Its runs, timed or not, include those on the perfect crystal, and the semilocal search for the defect's structures."]}}